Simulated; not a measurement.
{"formula": "Na3MoO4Cl", "space_group": "P4/nmm", "property": "an insulator's gap by GW with its levels iterated, and r²SCAN's screening held", "method": {"name": "evGW₀, starting from the crystal as relaxed in r²SCAN", "program": "VASP 6.6.1; our DFT code", "as_run": ["evGW₀, by VASP on top of our DFT code's G₀W₀, on the structure that r²SCAN relaxed in our DFT code, without spin–orbit coupling or phonons. The levels in G are iterated, while the orbitals and the screening stay r²SCAN's."], "by_quantity": ["band gap, least direct gap: evGW₀"], "in_general": "The quasiparticle levels are put back into the Green's function until they reproduce themselves, while the orbitals and the screening stay r²SCAN's. That suits s and p semiconductors, and fails where r²SCAN's bands are poor. Spin–orbit coupling and phonons are left out. On nine simple solids it missed measured gaps, with phonons' effect removed, by 0.1 eV on average and 0.4 at worst. Our DFT code calculates the first step and VASP the further cycles. Our own scripts extrapolate the first step in plane waves and k-points, add the cycles' change, and interpolate onto denser bands."}, "notes": ["evGW₀, by VASP on top of our DFT code's G₀W₀, on the structure that r²SCAN relaxed in our DFT code, without spin–orbit coupling or phonons. The levels in G are iterated, while the orbitals and the screening stay r²SCAN's."], "structure": {"origin_choice": 2, "cell": {"a": 7.456, "c": 5.304}, "sites": [["Na", "2c", 0.25, 0.25, 0.3566], ["Na", "4d", 0, 0, 0], ["Mo", "2b", 0.75, 0.25, 0.5], ["O", "8i", 0.25, 0.5602, 0.299], ["Cl", "2c", 0.25, 0.25, 0.8415]], "relaxed_in": "r²SCAN", "starting_structure": "a measured one from the Crystallography Open Database"}, "values": {"band_gap_by_evGW₀_in_eV": 8.04, "least_direct_gap_by_evGW₀_in_eV": 8.06}, "notes_on_the_results": {"notes": ["Band gap by evGW₀: 8.04 eV, indirect, from A to Γ. The least direct gap is 8.06 eV, at Γ. Other k-points, in another valley or along a flat band, lie so near an edge in energy that whether the gap is direct is too close to tell. Taken at face value, the valence band is 0.02 eV lower at Z than at A.", "Between the two edge states r²SCAN gives a gap of 4.88 eV, one step of GW from it gives 7.57 and evGW₀ gives 8.04.", "One step keeps only the share Z of the correction, 0.76 at the top and 0.82 at the bottom, and iterating the levels restores part of the rest.", "Convergence: the first step is our DFT code's, extrapolated in its k-mesh and basis, with a remainder that is fitted to higher cutoffs in small cells. What the cycles add to it is VASP's, on 8 k-points with the screening cut off at 100 eV. The numerical error is about ±0.09 eV, its largest part from the first step's extrapolations."], "on_the_method": {"caveats": ["The numerical error is about ±0.09 eV, its largest part from the first step's extrapolations."], "uncertainty_of_the_calculation": {"band gap": "0.09 eV"}}}, "run_times": {"this_calculation": ["Our DFT code, G₀W₀@r²SCAN quasiparticle energies with their ground state, 5 runs (18 atoms): from 10 s (2 k-points, 742 bands, 100 eV screening cutoff) to 48 s (16 k-points, 742 bands, 100 eV screening cutoff) on 4 vCPUs (AMD EPYC), summing to 2.4 min.", "Our DFT code, G₀W₀@r²SCAN quasiparticle energies with their ground state (18 atoms, 2 k-points, 2,879 bands, 260 eV screening cutoff): 48 s on 16 vCPUs (Intel Xeon).", "Our DFT code, r²SCAN single point with band energies (18 atoms, 45 k-points, bands at 2 k-points): 6 s on 4 vCPUs (AMD EPYC)."]}}